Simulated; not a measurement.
{"formula": "Mg3CdTe4", "space_group": "P-43m", "property": "a dopant's or impurity's charge states, levels and formation energy", "of": {"defect": "B on Mg's site"}, "series": ["Guests on Mg's site in Mg3CdTe4 (P-43m)", "B on Mg's site in different crystals"], "results": {"r²SCAN+rVV10": {"method": {"name": "r²SCAN+rVV10 supercell at one k-point, searched from several starting structures in PBEsol, corrected for its size, and set against HSE06's band edges, with the energies of the states that are stable or nearly so from a larger supercell of 96 atoms", "program": "VASP 6.6.1 for the supercells and the alignment of the band edges, and our DFT code for the host's permittivities, gap in HSE06 and competing phases, with our own scripts for the search, the relaxations and the size correction", "known_error": "As it's run here, 16 levels of single donors were 0.12 eV from measured ones on average, or 39% of their mean depth. It gave no value for 4 more, which may be the harder ones. The tests of the method as it's run here weren't blind: the calculation, and our rules for which values count, were refined after results on those cases had been seen, though nothing was fitted to them. With earlier builds and no larger supercell, a blind test missed our pass mark on 20 donors, whose depths were 0.15 eV from measured ones on average (75% of the mean depth). Formation energies were checked only for 8 interstitial 3d metals in Si, and were 0.43 eV (16%) from measured ones on average, and mostly too low.", "formation_energies": "They are VASP's, all lowered by 0.01 eV, which is our DFT code's difference from it on single points at a charge of +1, each with its own elements. That is because VASP's PAW files here are lighter."}, "values": {"host_band_gap_in_HSE06_eV": 2.75, "stable_charges": null, "transition_levels": [{"charges": "+1/0", "above_valence_band_eV": null, "below_conduction_band_eV": null}, {"charges": "0/-1", "above_valence_band_eV": null, "below_conduction_band_eV": null}], "formation_energy_with_fermi_level_at_valence_band_top_eV": {"+1": 0.76, "0": null, "-1": 5.37}, "formation_energy_with_fermi_level_in_mid_gap_eV": null, "growth_for_these_energies": {"favours_the_defect": "most", "chemical_potentials_from_elements_at_0_K_eV": {"B": 0.0, "Mg": -1.96}, "in_equilibrium_with": ["elemental B", "solid MgTe₂ from the Materials Project", "solid MgTe from the Materials Project"]}, "unpaired_electrons": {"+1": 0, "0": 1, "-1": 0}}, "bader_charges": {"method": "Bader's partition of r²SCAN+rVV10's density in our DFT code, on VASP's structures and spins, in units of e. They are usually much smaller than formal charges.", "by_the_cell's_charge": {"+1": {"guest": 0.15, "atom_that_it_replaces": 1.6, "nearest_neighbours": [{"element": "Te", "count": 4, "mean_charge": -0.84, "in_the_perfect_crystal": -1.36}]}, "−1": {"guest": -0.36, "atom_that_it_replaces": 1.6, "nearest_neighbours": [{"element": "Mg", "count": 1, "mean_charge": 1.61, "in_the_perfect_crystal": 1.6}, {"element": "Te", "count": 3, "mean_charge": -0.96, "in_the_perfect_crystal": -1.36}]}}}, "second_code": {"method": "Our DFT code repeated the stable states in r²SCAN+rVV10 as single points on VASP's structures and spins, with its own PAW files and its own energies of the elements. It then searched each for a lower electronic state, with the spin free and the atoms held. The structures, the band edges, any change in a larger supercell and any hydrogen-like estimate are taken from the first calculation, so those aren't checked. For a localised carrier only the closed shell at its structure was repeated, since its energy is taken from that.", "search_by_charge": {"+1": "It found no state more than 0.05 eV lower.", "−1": "It found no state more than 0.05 eV lower."}}}, "HSE06": {"method": {"name": "HSE06 supercell at one k-point, with the atoms relaxed from where r²SCAN+rVV10 left them after a search in PBEsol, and corrected for its size, with r²SCAN+rVV10's changes of energy in a larger supercell of 96 atoms", "program": "Our DFT code, after the semilocal runs in VASP 6.6.1, with our own scripts for the search, the relaxations and the size correction", "known_error": "As it's run here, 19 levels of single donors were 0.10 eV from measured ones on average, or 32% of their mean depth. It gave no value for 1 more, which may be the harder ones. The tests of the method as it's run here weren't blind: the calculation, and our rules for which values count, were refined after results on those cases had been seen, though nothing was fitted to them. With an earlier build of VASP, no larger supercell and the atoms held, a blind test missed our pass mark on 20 donors, whose depths were 0.13 eV from measured ones on average (59% of the mean depth)."}, "values": {"host_band_gap_eV": 2.75, "stable_charges": [1, -1], "further_charges_may_be_stable": true, "transition_levels": [{"charges": "+1/-1", "above_valence_band_eV": 2.37, "below_conduction_band_eV": 0.38}]}}, "DD-RSH-CAM": {"method": {"name": "DD-RSH-CAM supercell at one k-point, with the atoms relaxed from where r²SCAN+rVV10 left them after a search in PBEsol, and corrected for its size, with r²SCAN+rVV10's changes of energy in a larger supercell of 96 atoms", "program": "Our DFT code, after the semilocal runs in VASP 6.6.1, with our own scripts for the search, the relaxations and the size correction", "known_error": "As it's run here, 20 levels of single donors were 0.15 eV from measured ones on average, or 50% of their mean depth, and mostly too deep. The tests of the method as it's run here weren't blind: the calculation, and our rules for which values count, were refined after results on those cases had been seen, though nothing was fitted to them. With an earlier build of VASP, no larger supercell and the atoms held, a blind test missed our pass mark on 17 donors, whose depths were 0.19 eV from measured ones on average (79% of the mean depth)."}, "values": {"host_band_gap_eV": 3.36, "stable_charges": [1, -1], "further_charges_may_be_stable": true, "transition_levels": [{"charges": "+1/-1", "above_valence_band_eV": 2.69, "below_conduction_band_eV": 0.67}]}}}, "formation_energy_from_the_elements_in_mid_gap": {"about": "The guest comes from its element at 0 K, and any atom that it replaces returns to its own, so no compound limits their chemical potentials. The Fermi level is in the middle of HSE06's gap, and each method has its own lowest charge there. The elements have r²SCAN's structures and magnetic orders in each method, but for weak moments and moves worth under 0.05 eV, and any change that r²SCAN found in a larger supercell is added in each. Unless it's noted otherwise, the r²SCAN and rev-vdW-DF2 values are VASP's, shifted by our DFT code's difference from it on single points in r²SCAN. The HSE06 value comes from the same code and supercells as its levels, with no dispersion forces. The rev-vdW-DF2 value comes from single points in VASP on r²SCAN's structures and spins, at each charge within 0.5 eV of the lowest in r²SCAN. HSE06's and rev-vdW-DF2's formation energies haven't been checked against measurements.", "r²SCAN+rVV10": {"no_value": "It isn't settled in this method."}, "HSE06": {"program": "our DFT code", "charge": 1, "energy_eV": 4.04, "by_charge_with_fermi_level_at_valence_band_top_eV": {"+1": 2.66, "−1": 7.4}}, "rev-vdW-DF2": {"no_value": "It isn't settled in this method."}}, "explaining_quantities": {"about": "These are for the first supercell, and the charges that came out stable, except those whose energy is only an estimate. Each functional relaxes from the last one's structure, and stops once it's predicted to gain under 8 meV more (16 in r²SCAN, after its first step), so distances may be a few hundredths of an Å off its own minimum, or still the last one's. One k-point can split bonds that should be equal, by as much as 6% for a soft centre in a narrow gap, and so a splitting of that size doesn't show a real distortion. A guest's move off its site may be false too. Orbitals are Kohn–Sham ones at the supercell's one k-point, which misses the band edges, and count from that functional's own valence-band top with no correction for the cell's charge, so they aren't transition levels. The nearest atoms needn't all be bonded.", "host_band_edges_on_r²SCAN+rVV10's_structure_with_the_mean_potentials_aligned": {"r²SCAN+rVV10": {"valence_band_top_eV": 0.0, "conduction_band_bottom_eV": 2.4}, "HSE06": {"valence_band_top_eV": -0.29, "conduction_band_bottom_eV": 2.46}}, "host_static_permittivity_in_r²SCAN_principal_values": [7.9, 7.9, 7.9], "r²SCAN+rVV10": {"moments_and_shares": "within VASP's atomic spheres", "nearest_atoms_of_the_replaced_atom_Å": {"Te": [2.78, 2.79, 2.78, 2.79]}, "by_charge": {"+1": {"is_settled": false, "nearest_atoms_Å": {"Te": [2.34, 2.34, 2.34, 2.35]}, "guest_off_its_site_Å": 0.03, "largest_move_of_a_host_atom_Å": 0.46, "the_cell's_moment_μB": 0, "highest_filled_orbital": {"eV": -0.25, "percent_on_the_guest": 0}, "lowest_empty_orbital": {"eV": 2.41, "percent_on_the_guest": 35}}, "0": {"is_settled": false, "nearest_atoms_Å": {"Te": [2.44, 2.45, 2.46, 2.49]}, "guest_off_its_site_Å": 0.02, "largest_move_of_a_host_atom_Å": 0.34, "percent_of_the_trapped_carrier_on_the_guest": 35}, "-1": {"is_settled": false, "nearest_atoms_Å": {"Te": [2.39, 2.4, 2.48], "Mg": [2.4]}, "guest_off_its_site_Å": 1.62, "largest_move_of_a_host_atom_Å": 0.99, "the_cell's_moment_μB": 0, "highest_filled_orbital": {"eV": 1.0, "percent_on_the_guest": 37}, "lowest_empty_orbital": {"eV": 2.87, "percent_on_the_guest": 24}}}}, "HSE06": {"moments_and_shares": "Hirshfeld's and Voronoi's, in our DFT code", "nearest_atoms_of_the_replaced_atom_Å": {"Te": [2.78, 2.79, 2.78, 2.79]}, "by_charge": {"+1": {"no_atom_moved_in_this_functional": true, "nearest_atoms_Å": {"Te": [2.34, 2.34, 2.34, 2.35]}, "guest_off_its_site_Å": 0.03, "largest_move_of_a_host_atom_Å": 0.46, "the_cell's_moment_μB": 0, "highest_filled_orbital": {"eV": -0.27, "percent_on_the_guest": 0}, "lowest_empty_orbital": {"eV": 2.93}}, "-1": {"no_atom_moved_in_this_functional": true, "nearest_atoms_Å": {"Te": [2.39, 2.4, 2.48], "Mg": [2.4]}, "guest_off_its_site_Å": 1.62, "largest_move_of_a_host_atom_Å": 0.99, "the_cell's_moment_μB": 0, "highest_filled_orbital": {"eV": 1.01, "percent_on_the_guest": 33}, "lowest_empty_orbital": {"eV": 3.31, "percent_on_the_guest": 18}}}}, "DD-RSH-CAM": {"moments_and_shares": "Hirshfeld's and Voronoi's, in our DFT code", "nearest_atoms_of_the_replaced_atom_Å": {"Te": [2.78, 2.78, 2.78, 2.78]}, "by_charge": {"+1": {"no_atom_moved_in_this_functional": true, "nearest_atoms_Å": {"Te": [2.34, 2.34, 2.34, 2.34]}, "guest_off_its_site_Å": 0.03, "largest_move_of_a_host_atom_Å": 0.46, "the_cell's_moment_μB": 0, "highest_filled_orbital": {"eV": -0.28, "percent_on_the_guest": 0}, "lowest_empty_orbital": {"eV": 3.45, "percent_on_the_guest": 18}}, "-1": {"nearest_atoms_Å": {"Te": [2.39, 2.4, 2.49], "Mg": [2.4]}, "guest_off_its_site_Å": 1.64, "largest_move_of_a_host_atom_Å": 0.98, "the_cell's_moment_μB": 0, "highest_filled_orbital": {"eV": 1.02, "percent_on_the_guest": 33}, "lowest_empty_orbital": {"eV": 3.91, "percent_on_the_guest": 18}}}}}, "structure": {"host": {"relaxed_in": "r²SCAN+rVV10", "relaxed_by": "our DFT code", "cell": {"a": 6.458}, "sites": [["Mg", "3c", 0, 0.5, 0.5], ["Cd", "1a", 0, 0, 0], ["Te", "4e", 0.2529, 0.2529, 0.2529]], "starting_structure": "an ordered model of a disordered alloy, made by putting other elements into a structure from the Materials Project or the Crystallography Open Database and relaxing it with the learned potential PET-OMat"}, "defect_in_r²SCAN+rVV10": {"supercell_vectors_Å": [[6.458, -6.458, 6.458], [6.458, -6.458, -6.458], [6.458, 12.917, 0.0]], "the_16_nearest_atoms_from_the_guest_by_charge_Å": {"+1, not settled": [["Te", 1.37, 1.34, 1.34], ["Te", -1.37, -1.34, 1.35], ["Te", -1.36, 1.35, -1.34], ["Te", 1.37, -1.35, -1.34], ["Cd", -0.06, 3.17, 3.12], ["Cd", 0.06, -3.17, 3.12], ["Cd", -0.06, -3.15, -3.15], ["Mg", -3.15, -0.06, -3.16], ["Cd", 0.07, 3.14, -3.16], ["Mg", 3.17, -0.08, 3.13], ["Mg", -3.17, 0.08, 3.13], ["Mg", -3.17, -3.15, -0.07], ["Mg", 3.15, 0.06, -3.16], ["Mg", 3.17, 3.15, -0.07], ["Mg", -3.15, 3.19, 0.05], ["Mg", 3.16, -3.18, 0.05]], "0, not settled": [["Te", 1.42, 1.41, 1.4], ["Te", -1.42, -1.41, 1.41], ["Te", 1.44, -1.41, -1.41], ["Te", -1.45, 1.44, -1.42], ["Mg", -3.15, -3.15, -0.02], ["Mg", -3.15, 0.02, 3.15], ["Mg", 3.16, -0.01, 3.15], ["Mg", 3.15, 3.16, -0.02], ["Mg", 3.15, 0.02, -3.17], ["Cd", -0.03, 3.18, 3.14], ["Mg", -3.15, 0.01, -3.17], ["Cd", 0.03, -3.17, 3.15], ["Mg", 3.15, -3.17, 0.0], ["Cd", 0.01, -3.16, -3.17], ["Mg", -3.16, 3.19, 0.0], ["Cd", -0.01, 3.19, -3.18]], "-1, not settled": [["Te", 2.27, -0.58, -0.47], ["Mg", -1.65, 0.39, -1.7], ["Te", -0.41, -0.57, 2.3], ["Te", -0.33, 2.44, -0.35], ["Mg", -2.12, -2.23, 0.85], ["Cd", 1.06, -2.37, -2.32], ["Te", -3.94, -0.75, -0.63], ["Te", -0.56, -4.01, -0.65], ["Te", -0.58, -0.77, -3.99], ["Te", 2.57, 2.38, 2.46], ["Mg", -2.12, 0.9, 4.06], ["Mg", 4.06, 0.9, -2.17], ["Mg", -2.16, 4.12, 0.95], ["Cd", 1.17, -2.35, 3.97], ["Cd", 1.0, 4.09, -2.24], ["Mg", 4.05, -2.34, 1.02]]}}}, "notes": {"on all the methods": ["Charges from +1 to −1 were calculated, in a supercell of 48 atoms whose images lie 11.2 Å apart. There, at one mean-value k-point, away from Γ, VASP relaxed 42 defect structures with PBEsol, and then, with r²SCAN+rVV10, the best at each charge that the defect held. A relaxation stops, often at its first step in the second functional, once it is predicted to gain under 4 meV more in the first or 8 meV in the second (16 after its first step), and that gain is counted. One that runs out of steps may have up to 50 meV left. The size correction (after Kumagai and Oba) uses a static permittivity of 7.9. Of the structures in PBEsol, 28 began from random distortions, at charges of +1, 0 and −1. Where PBEsol left other forms near the best there, the lowest few were relaxed in r²SCAN+rVV10 too. Last, two in PBEsol began from the best structure of a nearby charge. That stage, with its finds carried to nearby charges, lowered the first supercell's own state by 0.48 eV at −1.", "Only the nearest neighbours are listed, so longer bonds may be left out.", "Every value leaves out spin–orbit coupling, which in r²SCAN+rVV10 narrows the host's gap by 0.26 eV (11%).", "The host was relaxed with its symmetry kept. On a coarser k-mesh that both codes took, VASP's gap with the supercell's PAW files differs from our DFT code's in HSE06 by −0.081 eV (−3.0%), and in DD-RSH-CAM by −0.085 eV (−2.5%). The conduction-band bottom is set by our DFT code's gap, so depths below it from VASP's cells would change by as much against VASP's own.", "DD-RSH-CAM's share of exact exchange comes from the electronic permittivity in r²SCAN, and wasn't made self-consistent. Fitted to the screening in the random-phase approximation on r²SCAN's bands, its inverse range is 1.11 Å⁻¹.", "The search can still miss a lower structure. In 91 settled defects of a random sample, twelve further random starting structures at each charge that they held lowered the least energy at some Fermi level by over 0.1 eV in 11, in r²SCAN's first supercell. The median of those falls was 0.4 eV (17% of the gap), and the largest 1.9 eV. Counting unstable charges too, 27 of 424 states fell by over 0.1 eV. This record's values include no such further random structures.", "At a charge of −1, the stage with random starts replaced the search's earlier state, for a gain of under 0.5 eV. That earlier state didn't go on to any larger supercell or hybrid, where it could be the lower. ", "To scale any error here, 0.1 eV is 3.6% of this crystal's gap in HSE06. The tests and other runs of ours that the methods' notes cite mostly used earlier builds of the programs."], "on r²SCAN+rVV10": ["Aligned by the mean electrostatic potential, HSE06's valence-band top lies 0.29 eV below r²SCAN+rVV10's, and its conduction-band bottom 0.06 eV above r²SCAN+rVV10's, whose gap is 2.40 eV with the supercell's settings. Unless it is said below, a deep level stays put while those edges move, so its depth changes by that edge's shift.", "With r²SCAN+rVV10, VASP also relaxed the states that are stable or nearly so in a larger supercell, of 96 atoms whose images lie 15.8 Å apart, and corrected them likewise. That changed their energies by +0.03 eV at +1, −0.02 eV at 0, −0.03 eV at 0 with the electron trapped and −0.03 eV at −1. The results include those changes, while the structures and the relaxation that follows a capture are the first cell's. Any other charge takes the change of the nearest one that was repeated without a trapped carrier. Counting from the valence-band top, the first cell alone gave (+1/0) at 2.11 eV; (0/−1) unsettled at 2.55 eV. Not all of that is settled.", "The charges' crossing (+1/−1) lies 2.30 eV above the valence-band top.", "At a charge of +1, it has 4 Te at 2.34 Å, where Mg had 4 Te at 2.79 Å. At a charge of −1, it has 3 Te at 2.39 to 2.48 Å and 1 Mg at 2.40 Å, where Mg had 4 Te at 2.79 Å (of which 1 Te is now 4.28 Å away), and lies 1.6 Å off the site, and one Mg atom has moved 1.0 Å towards the defect's site. At a charge of 0 the defect has the localised electron. 35% of its orbital is on one B, with 45% in all on four Te nearby. The B's 4 bonds to Te, of 2.34 Å, lengthen by between 0.10 and 0.15 Å.", "These energies put the crystal 1 meV per atom above its competing phases of other formulas, which is within the functional's error, so it is taken as level with them, which narrows the chemical potentials' range or fixes them.", "The following capture's numbers are only for information, and aren't settled, since the energy of one of its two charges isn't. At a charge of 0 the defect can capture a hole from the valence-band top, which frees 2.05 eV. The atoms then move, by 3.8 amu^½ Å in mass-weighted distance, and give 0.38 eV to phonons, so the emission peaks at 1.67 eV. Of that relaxation, 0.09 eV is the correction for the cell's size, mostly for the ions' polarisation beyond it. The motion and its forces are only those within the cell. By the forces that set off that motion, the phonons' mean energy is 20 meV, and so the Huang–Rhys factor is 19. That makes the band 0.21 eV wide at half its height in the cold, and 0.34 eV at 300 K. The two states' parabolas cross 1.8 eV up, which is the classical barrier to capture without light. Any error in HSE06's gap passes into these energies.", "The search stops at a charge of −1, though the defect may have room for more electrons. So a level may be missing, and the formation energy too high where the Fermi level is high.", "At a charge of 0 the electron is loosely trapped. In our tests such ones came out up to 1.1 eV deeper than in HSE06, so that charge's energy and levels aren't settled. That charge may be the lowest in mid-gap, so the energy there isn't settled.", "These numbers aren't settled, and are only for information. The charges that came out stable are +1, 0 and −1. With the Fermi level at the valence-band top, the formation energy came out at 2.81 eV at a charge of 0. A localised carrier's energy is from an orbital of the distorted cell without it, and moves with its band edge from r²SCAN to HSE06. Counted from the valence-band top, the runs put the level (+1/0) at 2.05 eV and the level (0/−1) at 2.55 eV. In mid-gap the formation energy came out at 2.14 eV.", "HSE06 often makes so wide a gap too narrow, by a few tenths of an eV or, in the widest, by over 2 eV, so levels may lie further from one edge or both than is given, and one just inside the true gap may be missed. The edges' error also passes into the formation energies of charged states, and of those with a shallow or localised carrier.", "The chemical potentials rest on energies at 0 K in r²SCAN+rVV10, by our DFT code, of the elements, the host and any competing phases, each relaxed within its symmetry and searched for lower magnetic states in small cells. Those phases were picked from lists of known and predicted crystals by earlier calculations and learned potentials' estimates, so one may have been missed. Unmeasured cells that seem to be only the host with a little of the guest weren't counted."], "on HSE06": ["Our DFT code then relaxed the perfect cell and four of the defect's structures in HSE06, on the same lattice but without dispersion forces. The perfect cell's atoms hardly moved. The valence-band top and the gap of 2.75 eV are HSE06's by our DFT code for the crystal's own cell, whose atoms were relaxed likewise, but on a k-mesh and with its symmetry kept. That hardly changed the gap.", "At each structure's end our DFT code searched for a lower electronic state, with the net spin free. The atoms were held in that search, so it can miss a state that is lower only once they have moved. For the states that count it found none more than 0.03 eV lower.", "With r²SCAN+rVV10, VASP also relaxed the states that are stable or nearly so in a larger supercell, of 96 atoms whose images lie 15.8 Å apart, and corrected them likewise. That changed their energies by +0.03 eV at +1, −0.03 eV at 0 and −0.03 eV at −1. HSE06 wasn't run in that cell, and its energies at those charges are given the same changes. Any other charge takes the change of the nearest one that was repeated without a trapped carrier. Where its own electron is spread and not trapped, that state takes the change of the one without it.", "As the Fermi level rises through the gap, the defect's charge goes from +1 to −1. (+1/−1) lies 2.37 eV above the valence-band top and 0.38 eV below the conduction-band bottom. It takes more than one electron at once, but there the charge 0 lies 0.08 eV higher, so near that a negative U isn't shown.", "Counting from the valence-band top, the study from r²SCAN+rVV10's energies, in the same gap, has (+1/0) at 2.05 eV; (0/−1) unsettled at 2.55 eV. That study's energy at a charge of 0 isn't plain r²SCAN's, whose self-interaction tends to spread a carrier. The trapped electron's energy is taken from its orbital, as calculated in the same structure without that carrier. Not all of that study's levels are settled.", "At a charge of +1, it has 4 Te at 2.34 Å, where Mg had 4 Te at 2.79 Å. At a charge of −1, it has 3 Te at 2.39 to 2.48 Å and 1 Mg at 2.40 Å, where Mg had 4 Te at 2.79 Å (of which 1 Te is now 4.28 Å away), and lies 1.6 Å off the site, and one Mg atom has moved 1.0 Å towards the defect's site.", "The defect's own relaxation in HSE06 gained 0.00 eV at +1, 0.00 eV at 0 and 0.00 eV at −1. With self-interaction taken out, the study in r²SCAN traps an electron 0.71 eV from the conduction-band bottom, at a charge of 0. Methods can differ by half an eV or more on such a carrier, even on one structure.", "The following capture's numbers are only for information, and aren't settled, since one of its two states isn't counted as stable. At a charge of −1 the defect can capture a hole from the valence-band top, which frees 2.29 eV. The atoms then rearrange, by 9.8 amu^½ Å in mass-weighted distance, and give 1.11 eV to phonons, so the emission peaks at 1.19 eV. Of that relaxation, 0.09 eV is the correction for the cell's size, mostly for the ions' polarisation beyond it. The motion and its forces are only those within the cell. An atom moves by 1.5 Å or more, even to the nearest copy of the final structure. Any error in HSE06's gap passes into these energies. So this capture's relaxation probably includes a step from one well to another, which one pair of parabolas doesn't describe, and no phonon energy, Huang–Rhys factor, barrier or width is given. This capture is at the level (0/−1), 2.29 eV above the valence-band top and 0.46 eV below the conduction-band bottom. That isn't among the levels above, since the state at a charge of 0 misses being stable by 0.08 eV where it comes nearest. In that state, with one unpaired electron and 68% of the atoms' spin on one B and four Te, it has 4 Te at 2.43 Å, where Mg had 4 Te at 2.79 Å.", "The search stops at a charge of −1, though the defect may have room for more electrons. So a level may be missing where the Fermi level is high.", "HSE06 often makes so wide a gap too narrow, by a few tenths of an eV or, in the widest, by over 2 eV, so levels may lie further from one edge or both than is given, and one just inside the true gap may be missed."], "on DD-RSH-CAM": ["Our DFT code then relaxed the perfect cell and four of the defect's structures in DD-RSH-CAM, on the same lattice but without dispersion forces. The perfect cell's atoms moved by up to 0.01 Å, which gained 0.00 eV, and the defect's structures were given the same moves beforehand. The valence-band top and the gap of 3.36 eV are DD-RSH-CAM's by our DFT code for the crystal's own cell, whose atoms were relaxed likewise, but on a k-mesh and with its symmetry kept. That narrowed the gap by 0.01 eV. DD-RSH-CAM's share of exact exchange falls from 100% at short range to 18% at long range, which is the inverse of the crystal's electronic permittivity, and is half way between at 0.4 Å.", "At each structure's end our DFT code searched for a lower electronic state, with the net spin free. The atoms were held in that search, so it can miss a state that is lower only once they have moved. For the states that count it found none more than 0.03 eV lower.", "With r²SCAN+rVV10, VASP also relaxed the states that are stable or nearly so in a larger supercell, of 96 atoms whose images lie 15.8 Å apart, and corrected them likewise. That changed their energies by +0.03 eV at +1, −0.03 eV at 0 and −0.03 eV at −1. DD-RSH-CAM wasn't run in that cell, and its energies at those charges are given the same changes. Any other charge takes the change of the nearest one that was repeated without a trapped carrier. Where its own electron is spread and not trapped, that state takes the change of the one without it.", "As the Fermi level rises through the gap, the defect's charge goes from +1 to −1. (+1/−1) lies 2.69 eV above the valence-band top and 0.67 eV below the conduction-band bottom. It takes more than one electron at once, but there the charge 0 lies 0.04 eV higher, so near that a negative U isn't shown.", "Counting from the valence-band top, the study from r²SCAN+rVV10's energies, in HSE06's gap of 2.8 eV, has (+1/0) at 2.05 eV; (0/−1) unsettled at 2.55 eV. That puts (+1/0) 0.71 eV below HSE06's conduction-band bottom. That study's energy at a charge of 0 isn't plain r²SCAN's, whose self-interaction tends to spread a carrier. The trapped electron's energy is taken from its orbital, as calculated in the same structure without that carrier. Not all of that study's levels are settled.", "At a charge of +1, it has 4 Te at 2.34 Å, where Mg had 4 Te at 2.78 Å. At a charge of −1, it has 3 Te at 2.39 to 2.49 Å and 1 Mg at 2.40 Å, where Mg had 4 Te at 2.78 Å (of which 1 Te is now 4.30 Å away), and lies 1.6 Å off the site, and one Mg atom has moved 1.0 Å towards the defect's site.", "The defect's own relaxation in DD-RSH-CAM gained 0.00 eV at +1, 0.00 eV at 0 and 0.01 eV at −1. With self-interaction taken out, the study in r²SCAN traps an electron 0.71 eV from the conduction-band bottom, at a charge of 0. Methods can differ by half an eV or more on such a carrier, even on one structure.", "The following capture's numbers are only for information, and aren't settled, since one of its two states isn't counted as stable. At a charge of −1 the defect can capture a hole from the valence-band top, which frees 2.65 eV. The atoms then rearrange, by 9.7 amu^½ Å in mass-weighted distance, and give 1.18 eV to phonons, so the emission peaks at 1.47 eV. Of that relaxation, 0.09 eV is the correction for the cell's size, mostly for the ions' polarisation beyond it. The motion and its forces are only those within the cell. An atom moves by 1.5 Å or more, even to the nearest copy of the final structure. Any error in DD-RSH-CAM's gap passes into these energies. So this capture's relaxation probably includes a step from one well to another, which one pair of parabolas doesn't describe, and no phonon energy, Huang–Rhys factor, barrier or width is given. This capture is at the level (0/−1), 2.65 eV above the valence-band top and 0.71 eV below the conduction-band bottom. That isn't among the levels above, since the state at a charge of 0 misses being stable by 0.04 eV where it comes nearest. In that state, with one unpaired electron and 69% of the atoms' spin on one B and four Te, it has 4 Te at 2.43 Å, where Mg had 4 Te at 2.78 Å.", "The search stops at a charge of −1, though the defect may have room for more electrons. So a level may be missing where the Fermi level is high."]}, "run_times": ["HSE06 single point, with a search for lower states, in our DFT code, 2 runs (48 atoms): 553 to 567 s each on 8 vCPUs (Intel Xeon).", "HSE06 relaxation, with a search for lower states, in our DFT code, 5 runs (48 atoms): 159 to 761 s each on 8 vCPUs (AMD EPYC, Intel Xeon).", "HSE06 band edges of the host in our DFT code (8 atoms): 6 s on 16 vCPUs (AMD EPYC).", "HSE06 relaxation of the host's own cell in our DFT code (8 atoms): 12 s on 8 vCPUs (Intel Xeon).", "HSE06 band edges of the host in our DFT code (8 atoms): 13 s on 8 vCPUs (Intel Xeon).", "DD-RSH-CAM single point, with a search for lower states, in our DFT code, 2 runs (48 atoms): 379 to 764 s each on 8 vCPUs (Intel Xeon).", "DD-RSH-CAM relaxation, with a search for lower states, in our DFT code, 5 runs (48 atoms): 334 to 981 s each on 8 vCPUs (AMD EPYC, Intel Xeon).", "DD-RSH-CAM band edges of the host in our DFT code (8 atoms): 9 s on 16 vCPUs (AMD EPYC).", "DD-RSH-CAM relaxation of the host's own cell in our DFT code (8 atoms): 51 s on 8 vCPUs (Intel Xeon).", "DD-RSH-CAM band edges of the host in our DFT code (8 atoms): 52 s on 8 vCPUs (Intel Xeon).", "HSE06 single point of a reference in our DFT code, 2 runs (2 to 12 atoms): 17 to 18 s each on 8 vCPUs (AMD EPYC).", "r²SCAN+rVV10 single point, with a search for lower states, in our DFT code, 4 runs (48 atoms): 41 to 154 s each on 8 vCPUs (AMD EPYC, Intel Xeon).", "r²SCAN+rVV10 single point of a reference in our DFT code, 2 runs (2 to 12 atoms): 4 s each on 8 vCPUs (AMD EPYC)."]}